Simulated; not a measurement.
{"formula": "Nd3Co11B4", "space_group": "P6/mmm", "property": "electric field gradients and quadrupole couplings", "method": {"name": "r²SCAN", "program": "our DFT code", "known_error": "In our tests on 74 crystals, none a known magnet or with a U, 83 quadrupole couplings lay typically 10% from the measured ones, but small ones can be far off, and in four salts with nearly degenerate d orbitals Fe's Mössbauer splittings were mostly 1.6 to 3 times too large."}, "notes": ["The gradients are for atoms at rest. Vzz is the tensor's principal value of largest size. A coupling is the size of eQVzz/h, for the isotope's tabulated quadrupole moment Q (Stone, IAEA, INDC(NDS)-0833, 2021). A site's number counts its element's sites in the structure's order.", "The gradients are those of the magnetic state, whose order, uneven filling of the orbitals or slight distortion can give a site a gradient or an asymmetry that the structure's symmetry forbids. Where it makes a site's atoms differ, the largest is given. An NQR line leaves out the hyperfine field of that order, which would split it.", "In our tests on five metals of lanthanides with 4f in the core, each relaxed in both codes, our DFT code's and VASP's gradients at atoms other than the lanthanide and Pt differed by up to a quarter, and small ones and their asymmetries by more.", "Any hyperfine field from the 4f moments of Nd is left out.", "The remaining notes are on the crystal's structure and ground state.", "Nd is calculated as trivalent, with its 4f electrons held in the core, so their moment and levels are left out. Its PAW file is pslibrary's, regenerated with an added f projector that was set by agreement with VASP.", "r²SCAN puts the magnetic metals Cr, Fe and Co too low in energy beside many of their compounds, so one that has been made can seem unstable, most of all where that element is among its competing phases.", "r²SCAN can give a metal moments that are too large, or that the real one lacks, and can choose the wrong order."], "caution": "Some of these results are doubtful; see the notes after them.", "values": {"sites": {"Nd1": {"Vzz_1e21_V_per_m2": null}, "Nd2": {"Vzz_1e21_V_per_m2": null}, "Co1": {"Vzz_1e21_V_per_m2": -5.28, "asymmetry": 0.0, "isotope": "59Co", "quadrupole_coupling_size_MHz": 53.6, "highest_NQR_line_MHz": 11.5}, "Co2": {"Vzz_1e21_V_per_m2": -1.67, "asymmetry": 0.01, "isotope": "59Co", "quadrupole_coupling_size_MHz": 16.9, "highest_NQR_line_MHz": 3.63}, "Co3": {"Vzz_1e21_V_per_m2": null}, "B": {"Vzz_1e21_V_per_m2": -0.14, "asymmetry": 0.0, "Vzz_axis": "along c", "isotope": "11B", "quadrupole_coupling_size_MHz": 0.142, "highest_NQR_line_MHz": 0.071}}}, "structure": {"cell": {"a": 5.129, "c": 9.666}, "sites": [["Nd", "1a", 0, 0, 0], ["Nd", "2e", 0, 0, 0.344], ["Co", "2c", "1/3", "2/3", 0], ["Co", "3g", 0.5, 0, 0.5], ["Co", "6i", 0.5, 0, 0.2014], ["B", "4h", "1/3", "2/3", 0.3517]], "relaxed_in": "r²SCAN", "starting_structure": "a measured one from the Crystallography Open Database"}, "ground_state": {"method": "r²SCAN", "program": "our DFT code", "energy_above_hull_meV_per_atom": 73, "magnetic_order_without_4f_moments": "ferromagnetic"}, "notes_on_the_results": {"notes": ["In 10²¹ V/m², Vzz comes out as +13.2 (asymmetry 0.00) at Nd1 and +31.0 (asymmetry 0.00) at Nd2. That isn't given as a value, since the 4f electrons are frozen as a round shell, which leaves out their own gradient.", "In 10²¹ V/m², Vzz comes out as +0.55 (asymmetry 0.72) at Co3. That isn't given as a value, since it changes much with the k-points.", "By Löwdin's projections, B's p orbital along the axis of Vzz holds 0.95 electrons, and the two across it 0.92 each on average. These counts move charge from anions to cations, so they compare only between sites with like neighbours, and to about 0.03 electron. In our tests an imbalance of under 0.2 electron followed the gradient poorly.", "At Co1 and Co2, a coarser mesh of k-points may change the gradient by up to a quarter, or by 0.04 × 10²¹ V/m² where it is small."]}, "run_times": {"this_property": ["Our DFT code, r²SCAN single point with electric field gradients, 2 runs (18 atoms, spin-polarised): 33 s (500 k-points) and 74 s (1,029 k-points) on 16 vCPUs (AMD EPYC).", "Our DFT code, r²SCAN single point (18 atoms, 600 k-points, spin-polarised): 49 s on 16 vCPUs (AMD EPYC).", "Together these used 42 vCPU-minutes."]}}